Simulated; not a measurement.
{"formula": "Cs6ZnFeO5", "space_group": "Cm", "property": "altermagnetism and spin splitting", "method": {"name": "r²SCAN+U+rVV10 (U = 2.5 eV on Fe)", "program": "dft", "known_error": "Its classing of a given order agreed with a second analysis for all 137 antiferromagnets in our tests, so it is as sure as the calculated order and structure."}, "notes": ["These values belong to the calculated collinear order, which may well not be the real one, and another order would have others.", "In the calculated order, spins are opposed in half of the Fe–Fe pairs at 7.15 Å and in all at 7.23 Å. The real crystal's pattern can be another.", "The remaining notes are on the crystal's structure and ground state.", "In our tests on oxides, the gap in r²SCAN with a U missed measured ones by 0.5 eV on average, and was about as often too wide as too narrow.", "r²SCAN+U+rVV10 can choose the wrong magnetic order, or give one to a crystal that really has none."], "caution": "The crystal's structure or ground state is in some doubt; see the notes after the results.", "values": {"is_altermagnet": false, "largest_spin_moment_within_a_sphere_μB": 3.23}, "structure": {"cell": {"a": 7.392, "b": 12.234, "c": 7.233, "beta": 95.4}, "sites": [["Cs", "2a", 0, 0, 0], ["Cs", "2a", 0.294, 0, 0.628], ["Cs", "4b", 0.1308, 0.2584, 0.3187], ["Cs", "4b", 0.1409, 0.2883, 0.8185], ["Zn", "2a", 0.436, 0, 0.1439], ["Fe", "2a", 0.8298, 0, 0.5105], ["O", "2a", 0.6008, 0, 0.3657], ["O", "4b", 0.3429, 0.1322, 0.0439], ["O", "4b", 0.4401, 0.3694, 0.5929]], "relaxed_in": "r²SCAN+U+rVV10 (U = 2.5 eV on Fe)", "starting_structure": "a calculated one from the Open Quantum Materials Database"}, "ground_state": {"method": "r²SCAN+U+rVV10", "program": "dft", "energy_above_hull_meV_per_atom": 8, "magnetic_order": "antiferromagnetic", "kind_of_order_is_decided_in_this_method": false}, "notes_on_the_results": {"notes": ["It isn't an altermagnet, since a translation takes one spin's atoms to the other's, which makes the two spins' bands the same at every k-point. None of the orders that were searched is one.", "The remaining notes are on the crystal's structure and ground state.", "The magnetic order is undecided, since the lowest states are too close to rank with confidence. The spins lie 7.1 Å or more apart and hardly couple, so they would be paramagnetic at all but the lowest temperatures.", "The gap depends on the order: in r²SCAN+U+rVV10 and on the same k-points, another state, with a net moment of 4.0 μB per formula unit, has a gap that is 0.14 eV narrower."]}}